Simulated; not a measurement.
{"formula": "Cs2Ni3Se4", "space_group": "Fmmm", "property": "band gap", "method": {"name": "HSE06, without phonons or spin–orbit coupling, but for the values that name the coupling", "program": "dft", "known_error": "In our tests on eight compounds of Cr, Fe, Co or Ni without moments, HSE06's gap was always wider than the measured one, by 0.5 to 2.3 eV, about as much as it lay above plain r²SCAN's."}, "notes": ["HSE06's band edges were sought on its k-mesh, at points where the ground state's bands lie at or near their edges, and where its own levels pointed to a narrower gap. So a place that symmetry doesn't fix is usually taken from those bands, and is only rough.", "Coordinates of k are in the reciprocal axes of the conventional cell."], "values": {"band_gap_eV": 1.95, "gap_type": "indirect", "valence_top_at": "near k = (0.68, 0, 0)", "conduction_bottom_at": "near k = (0.4, 0, 1)", "least_direct_gap_eV": 2.31, "least_direct_gap_at": "near k = (0.26, 0.78, 0.99)", "band_gap_with_spin_orbit_eV": 1.95}, "structure": {"cell": {"a": 6.156, "b": 10.51, "c": 14.463}, "sites": [["Cs", "8i", 0, 0, 0.34], ["Ni", "4a", 0, 0, 0], ["Ni", "8e", 0.25, 0.25, 0], ["Se", "16m", 0, 0.1676, 0.1046]], "relaxed_in": "r²SCAN+rVV10", "starting_structure": "a calculated one from the Materials Project"}, "ground_state": {"method": "r²SCAN+rVV10", "program": "dft", "energy_above_hull_meV_per_atom": 0, "band_gap_eV": 0.84, "magnetic_order": "none"}, "notes_on_the_results": {"notes": ["Spin–orbit coupling doesn't change the gap in r²SCAN on this structure, and so is taken not to change HSE06's."]}, "run_times": {"this_property": ["HSE06 single point with band energies (9 atoms, 63 k-points, bands at 9 k-points): 35 s on 16 vCPUs (AMD EPYC).", "r²SCAN single point, 2 runs (9 atoms): 7 s (45 k-points) and 13 s (192 k-points) on 4 vCPUs (AMD EPYC).", "r²SCAN single point with band energies (9 atoms, 5×5×5 k-mesh, bands at 122 k-points): 11 s on 16 vCPUs (AMD EPYC).", "r²SCAN single point with band energies, 2 runs (9 atoms, 5×5×5 k-mesh): 13 s (bands at 30 k-points) and 18 s (bands at 61 k-points) on 4 vCPUs (AMD EPYC).", "r²SCAN+SOC single point with band energies (9 atoms, 63 k-points, with a search for the band edges over many further k-points): 23 s on 16 vCPUs (AMD EPYC).", "Together these used 22 vCPU-minutes.", "Of these, the runs added for a study of the band edges with spin–orbit coupling (methods run: r²SCAN, r²SCAN+SOC) used 12 vCPU-minutes.", "A calculation may also rest on runs that weren't added for it."]}}